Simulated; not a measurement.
{"formula": "Hf3Ti3Al2", "space_group": "Pmmm", "property": "magnetic ground state among collinear orders", "method": {"name": "r²SCAN", "program": "dft", "known_error": "On metals with no moment on V to Ni or in an f shell in our tests, it told rightly whether a magnet has a net moment or is an antiferromagnet in 4 of 7, gave moments to 7 of 18 that have no magnetic order, and made weak magnets' moments several times too large. Its competing phases and elements may have used any of our builds. Put on one zero, their energies agreed within 0.13 meV per atom in nine of ten, but about one magnetic run in fifty ended in another state."}, "notes": ["The moments are spins alone, and a site's is that within a sphere whose radius is about 0.4 of its atom's shortest bond.", "A label such as Hf3 counts that element's sites, in the structure's order.", "The values with spin–orbit coupling rest on a further run, with no atom moved and the spins started along c. All the others leave it out."], "caution": "Some of these results are doubtful; see the notes after them.", "structure": {"cell": {"a": 4.22, "b": 4.204, "c": 8.316}, "sites": [["Hf", "1a", 0, 0, 0], ["Hf", "1c", 0, 0, 0.5], ["Hf", "1f", 0.5, 0.5, 0], ["Ti", "1h", 0.5, 0.5, 0.5], ["Ti", "2r", 0, 0.5, 0.2554], ["Al", "2s", 0.5, 0, 0.2543]], "relaxed_in": "r²SCAN", "starting_structure": "a calculated one from the Alexandria database"}, "values": {"magnetic_order": "antiferromagnetic", "kind_of_order_is_decided_in_this_method": true, "net_moment_μB_per_formula_unit": 0.0, "site_moments_μB": {"Hf3": [0.11, -0.11], "Ti1": [0.36, -0.36], "Ti2": [0.57, -0.57]}, "with_spin_orbit": {"sizes_of_spin_moments_μB": {"Ti": {"from": 0.35, "to": 0.6}}}, "without_it_on_the_same_k_points": {"sizes_of_spin_moments_μB": {"Ti": {"from": 0.32, "to": 0.62}}}, "list_of_orders": [{"order": "the ground state's order (spins opposed in all of the Ti1–Ti2 pairs at 2.92 Å, none of the Ti2–Ti2 pairs at 4.06 Å, half of the Ti1–Ti1 pairs at 4.20 Å, half of the Ti2–Ti2 pairs at 4.20 Å and none at 4.25 Å)", "energy_meV_per_magnetic_atom": -5.1}, {"order": "spins opposed in all of the Ti1–Ti2 pairs at 2.92 Å, none of the Ti2–Ti2 pairs at 4.06 Å, half of the Ti1–Ti1 pairs at 4.20 Å, half of the Ti2–Ti2 pairs at 4.20 Å and all at 4.25 Å", "energy_meV_per_magnetic_atom": -3.6}, {"order": "spins opposed in all of the Ti2–Ti2 pairs at 4.06 Å, half at 4.20 Å and none at 4.25 Å (0.4 μB on only 2/3 of the Ti)", "energy_meV_per_magnetic_atom": -1.6}, {"order": "no moments", "energy_meV_per_magnetic_atom": 0}]}, "ground_state": {"method": "r²SCAN", "program": "dft", "energy_above_hull_meV_per_atom": 40}, "notes_on_the_results": {"notes": ["By their coarse meshes of k-points, the list's energies can be several meV off.", "Spins are opposed in all of the Ti1–Ti2 pairs at 2.93 Å and in none of the Ti2–Ti2 pairs at 4.07 Å. The spins form alternating (210) layers, 1.9 Å apart. Only some starts reach its moments, and DFT often gives such a metal moments that the real one lacks, so this one's may not be real.", "This is the lowest state found from 20 collinear starts. The list's distances and energies, per Ti, are from rougher runs with fewer k-points, on the structure relaxed from parallel spins. With the two compared states relaxed and with the full k-points, this state lies 5.4 meV per Ti below the state without moments. The list leaves out further states, from −1.4 up."]}}